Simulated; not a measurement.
{"formula": "PuPd6Au", "space_group": "P4/mmm", "property": "relaxed structure and formation energy", "method": {"name": "r²SCAN", "program": "dft", "known_error": "On compounds of Pa to Cm in our tests, with or without rVV10, it missed over 50 measured formation enthalpies by 0.07 to 0.08 eV per atom and 147 volumes by 2.2% on average."}, "notes": ["A learned potential took the relaxation's first steps, and DFT finished it. No distortion of lower symmetry was looked for, except any that an order of spins or orbitals brings, so the crystal may be unstable against one.", "The values with spin–orbit coupling rest on a further run, with no atom moved and the spins started along c. All the others leave it out. With Pa to Cm we haven't tested the coupling's effect on the formation energy against measurement, and it can differ much between functionals and between programs.", "The hull is built from a list of measured and predicted phases of these elements, in the same method. Most of those were relaxed by a learned potential and then loosely by DFT, which in a few left the potential's cell as it was.", "In our tests the cohesive energies of 22 transition metals missed by 0.4 eV per atom on average, and a compound carries its elements' errors in proportion.", "In our tests the cohesive energies of Th to Cm missed by up to 1 eV per atom.", "The density takes Pu's mass number as 244.", "The states at the Fermi level are averaged over about 0.1 eV.", "A label such as Pd1 counts that element's sites, in the structure's order.", "Our list of phases has no other structure of this formula, so none was compared.", "A partly filled 5f shell has several states in r²SCAN, and a calculation can end in one that is up to 0.1 eV per atom above the lowest, with another gap and another ranking of the magnetic orders. In our tests, r²SCAN's volumes for metals with moments on plutonium ran from 6% too small to 10% too large.", "The moments on plutonium are the spins alone, without the orbital moment, which opposes the spin and is usually as large or larger. The real moments on plutonium, and their order, may be quite different, and in many such metals they vanish. With five 5f electrons plutonium's real moment is about 1 μB at most, and with six it is zero, so a larger spin here doesn't mean a larger real moment.", "Plutonium has no stable isotope, so this crystal is radioactive.", "DFT can miss strong correlation in the 5f bands of plutonium, so the real states at the Fermi level may be quite different.", "r²SCAN can give a metal moments that are too large, or that the real one lacks, and can choose the wrong order."], "caution": "Some of these results are doubtful; see the notes after them.", "structure": {"cell": {"a": 5.672, "c": 4.088}, "sites": [["Pu", "1a", 0, 0, 0], ["Pd", "2f", 0, 0.5, 0], ["Pd", "4k", 0.2507, 0.2507, 0.5], ["Au", "1c", 0.5, 0.5, 0]], "relaxed_in": "r²SCAN", "before_relaxation": {"source": "a calculated one from the Alexandria database", "space_group": "P4/mmm", "cell": {"a": 5.722, "c": 4.112}, "sites": [["Pu", "1a", 0, 0, 0], ["Pd", "2f", 0, 0.5, 0], ["Pd", "4k", 0.2505, 0.2505, 0.5], ["Au", "1c", 0.5, 0.5, 0]]}}, "values": {"formation_energy_eV_per_atom": -0.436, "energy_above_hull_meV_per_atom": 0, "cohesive_energy_eV_per_atom": 4.34, "band_gap_eV": 0.0, "states_at_fermi_level_per_eV_per_atom": 0.35, "unenhanced_sommerfeld_coefficient_mJ_per_K2_per_mol_of_atoms": 0.82, "density_g_per_cm3": 13.63, "volume_Å3_per_atom": 16.44, "magnetic_order": "antiferromagnetic", "kind_of_order_is_decided_in_this_method": true, "net_moment_μB_per_formula_unit": 0.0, "formation_energy_with_spin_orbit_eV_per_atom": -0.412, "band_gap_with_spin_orbit_eV": 0.0, "states_at_fermi_level_with_spin_orbit_per_eV_per_atom": 0.65, "dimensions_of_bonding": 3, "is_polar": false, "nearest_neighbours_Å": {"Pd–Pd": 2.83, "Pd–Au": 2.84, "Pu–Pd": 2.84}, "neighbours": {"Pu": "12 Pd (4 at 2.84 and 8 at 2.87 Å) [cuboctahedron]", "Pd1": "2 Pu at 2.84 Å, 2 Au at 2.84 Å and 8 Pd at 2.86 Å [cuboctahedron]", "Pd2": "8 Pd (2 at 2.83, 2 at 2.84 and 4 at 2.86 Å), 2 Au at 2.86 Å and 2 Pu at 2.87 Å [cuboctahedron]", "Au": "12 Pd (4 at 2.84 and 8 at 2.86 Å) [cuboctahedron]"}, "lowest_mixture_of_other_formulas": [{"formula": "PuPd8Au2", "space_group": "C2/m", "share_of_atoms": 0.688, "formation_energy_eV_per_atom": -0.359, "structure_is_from": "Alexandria"}, {"formula": "PuPd5", "space_group": "Cmmm", "share_of_atoms": 0.188, "formation_energy_eV_per_atom": -0.524, "structure_is_from": "Alexandria"}, {"formula": "PuPd3", "space_group": "Pm-3m", "share_of_atoms": 0.125, "formation_energy_eV_per_atom": -0.711}], "energy_above_that_mixture_meV_per_atom": -1}, "notes_on_the_results": {"notes": ["The formation energy is relative to distorted δ-Pu (not its usual form, antiferromagnetic in r²SCAN, unlike the real metal), fcc Pd (ferromagnetic in r²SCAN, unlike the real metal; the moments lower that metal by about 10 meV per Pd atom) and fcc Au.", "The relaxed crystal is itself among the listed phases, one from Alexandria.", "Spin–orbit coupling's change in the states at the Fermi level is so large that it may come from a sharp peak in the density of states, and is then unreliable."]}, "run_times": {"relaxation_and_ground_state": ["The learned potential PET-OMat, first guess at the structure, which DFT may not use (8 atoms): 8 s on 4 vCPUs (Intel Xeon).", "r²SCAN single point, 8 runs (spin-polarised): from 30 s (8 atoms, 72 k-points) to 2.9 min (16 atoms, 324 k-points) on 4 vCPUs, summing to 10 min.", "r²SCAN single point, 2 runs (16 atoms, 192 k-points, spin-polarised, light settings): 15 to 16 s each on 16 vCPUs (Intel Xeon).", "r²SCAN relaxation (8 atoms, 300 k-points, spin-polarised, 5 steps): 2.3 min on 4 vCPUs (Intel Xeon 6975P-C).", "r²SCAN single point with band energies (16 atoms, 324 k-points, bands at 108 k-points, spin-polarised): 1.8 min on 16 vCPUs (Intel Xeon).", "r²SCAN single point with density of states (16 atoms, 108 k-points, 864-point k-mesh for the density of states, spin-polarised): 18 s on 16 vCPUs (AMD EPYC).", "r²SCAN+SOC single point with density of states (16 atoms, 108 k-points, 864-point k-mesh for the density of states): 10 min on 16 vCPUs (AMD EPYC).", "Together these used 4.2 vCPU-hours."]}}